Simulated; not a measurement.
{"formula": "SrV4O9", "space_group": "P4/n", "property": "electric field gradients and quadrupole couplings", "method": {"name": "r²SCAN+U (U = 1 eV on V)", "program": "dft", "known_error": "In our tests on 74 crystals, none a known magnet or with a U, 83 quadrupole couplings lay typically 10% from the measured ones, but small ones can be far off, and in four salts with nearly degenerate d orbitals Fe's Mössbauer splittings were mostly 1.6 to 3 times too large."}, "notes": ["The gradients are for atoms at rest. Vzz is the tensor's principal value of largest size. A coupling is the size of eQVzz/h, for the isotope's tabulated quadrupole moment Q (Stone, IAEA, INDC(NDS)-0833, 2021). A site's number counts its element's sites in the structure's order.", "The gradients are those of the magnetic state, whose order, uneven filling of the orbitals or slight distortion can give a site a gradient or an asymmetry that the structure's symmetry forbids. Where it makes a site's atoms differ, the largest is given. An NQR line leaves out the hyperfine field of that order, which would split it.", "The remaining notes are on the crystal's structure and ground state.", "r²SCAN+U can choose the wrong magnetic order, or give one to a crystal that really has none.", "A U can give moments to a compound with one d electron that really has none, as it does the metal SrVO₃, and VO₂, whose ions really pair."], "caution": "Some of these results are doubtful; see the notes after them.", "structure": {"origin_choice": 2, "cell": {"a": 8.353, "c": 5.32}, "sites": [["Sr", "2c", 0.25, 0.25, 0.3542], ["V", "8g", 0.0374, 0.6588, 0.1208], ["O", "2a", 0.25, 0.75, 0], ["O", "8g", 0.0069, 0.6736, 0.4181], ["O", "8g", 0.042, 0.1426, 0.031]], "relaxed_in": "r²SCAN+U (U = 1 eV on V)", "starting_structure": "a measured one from the Crystallography Open Database"}, "values": {"sites": {"Sr": {"Vzz_1e21_V_per_m2": 2.15, "asymmetry": 0.0, "isotope": "87Sr", "quadrupole_coupling_size_MHz": 15.9, "highest_NQR_line_MHz": 2.64}, "V": {"Vzz_1e21_V_per_m2": 6.89, "asymmetry": 0.62, "Vzz_axis": "towards a neighbouring O", "isotope": "51V", "quadrupole_coupling_size_MHz": 8.67, "highest_NQR_line_MHz": 1.78}, "O1": {"Vzz_1e21_V_per_m2": -1.68, "asymmetry": 0.0, "isotope": "17O", "quadrupole_coupling_size_MHz": 1.04, "highest_NQR_line_MHz": 0.313}, "O2": {"Vzz_1e21_V_per_m2": 0.69, "asymmetry": 0.81, "isotope": "17O", "quadrupole_coupling_size_MHz": 0.427, "highest_NQR_line_MHz": 0.117}, "O3": {"Vzz_1e21_V_per_m2": -2.88, "asymmetry": 0.61, "isotope": "17O", "quadrupole_coupling_size_MHz": 1.78, "highest_NQR_line_MHz": 0.503}}}, "ground_state": {"method": "r²SCAN+U", "program": "dft", "energy_above_hull_meV_per_atom": 17, "magnetic_order": "antiferromagnetic"}, "notes_on_the_results": {"notes": ["By Löwdin's projections, V's d orbitals hold 3.28 electrons, and dxy + dx²−y² − (dxz + dyz)/2 − dz² is +0.31, with z along the axis of Vzz. These counts move charge from anions to cations, so they compare only between sites with like neighbours, and to about 0.03 electron. A positive imbalance makes Vzz more positive, but uneven p orbitals, which aren't counted, often outweigh it.", "Where the asymmetry is near 1, Vzz's sign and axis say little.", "The remaining notes are on the crystal's structure and ground state.", "The electrons with a U may settle in several states, and this is the lowest that a search found in this cell."]}, "run_times": {"this_property": ["r²SCAN+U single point with electric field gradients (28 atoms, 128 k-points, spin-polarised): 78 s on 16 vCPUs (Intel Xeon).", "r²SCAN+U single point (28 atoms, 128 k-points, spin-polarised): 71 s on 16 vCPUs (Intel Xeon).", "Together these used 40 vCPU-minutes."]}}